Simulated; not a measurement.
{"what": "The passage of one Ir atom through monolayer 1H-MoS₂ with one S vacancy in the upper face, at 4% biaxial tension.", "series": ["Metals through monolayer 1H-MoS₂ with one S vacancy in the upper face, at 4% biaxial tension (the metal changes)", "Ir through monolayer 1H-MoS₂ with one S vacancy in the upper face, under biaxial tension (the strain changes)"], "method": "Plane-wave PAW DFT in our DFT code, with a smooth cutoff about 570 eV, Gaussian smearing of 0.01 eV, a dipole correction and a search for lower electronic states at each minimum and top. Structures, and every value that names no other method, are from r²SCAN+rVV10 on Γ alone, at its own lattice constant. The values of HSE06+rVV10, rev-vdW-DF2, RPBE are single points at those structures, and not their own minima or saddles. HSE06's rVV10 has our DFT code's own fitted damping. RPBE has no dispersion. Each value under energies includes the change that r²SCAN+rVV10 gave on a Γ-centred 3×3 k-mesh. The periodic cell is neutral, with one guest, and the sheet free-standing, with no substrate, metal film or field. Energies are static, with no zero-point or thermal terms, and with collinear spin and no spin–orbit coupling.", "search": "The learned potential PET-MAD-S 1.6 proposed the structures: it dropped the atom on up to ten spots of each face (or of one, where they're alike) and put it at 16 random places in the sheet, all within 2.5 Å of the defect's middle, and relaxed 15 ways through, of which 3 had their minima relaxed in DFT. The minima and tops given here were then relaxed in r²SCAN+rVV10, with every atom free and the cell fixed, the tops by a climbing elastic band. The atom was also dropped into the widest channel in r²SCAN+rVV10 itself. The path is the lowest over all those hops, which may be joined through copies by symmetry. Hops that looked far lower than the highest weren't climbed. No path was tried on which the atom stays behind in place of one of the sheet's, so a lower route may exist.", "lab_check": "The barriers are unchecked, as we found no measured one for a metal's passage through a known opening. Against related measurements, mostly on supported sheets or bulk crystals, r²SCAN+rVV10 missed two of our marks. Taking a top under the free atom's energy plus 0.3 eV as passable, it gave 4 of 5 reported outcomes (3 of them inferred with DFT's help), but not the only one that was blocked, Au at bilayer silica. For K on graphene it gave a binding 46% (0.46 eV) stronger, and a height just over 7% lower, than those on graphite, against marks of 25% and 7%. It met our marks on 6 bond lengths in graphene's holes (1.2% off on average; 4 are EXAFS fits of N-doped carbon powders) and on adatoms' sites and magnetism (5 of 6 right, but not Co's site).", "known_errors": "The search can miss a lower path or minimum. A second one, with other random starts and twice the effort, moved 5 of 58 random cases' barriers by over 0.1 eV: one down by 0.4 eV (53%), and four up by 8 to 14%. Another learned potential led DFT to a barrier over 0.1 eV lower in 2 of 27 (by 4 to 5%), and to such a deeper minimum in 1 of 28 (by 7% of its binding). Cells about twice as large moved 10 barriers by 0.05 eV on average (1.5% of their mean, but 45% of the smallest), and their binding energies by up to 7%, though the cases that depend most on the k-mesh weren't among them. In 4 cases VASP, on the same structures, differed by up to 0.02 eV in the barrier (at most 8%) and up to 0.13 eV in the binding energy (29% of that one).", "definitions": "A minimum counts if the guest has pulled none of the sheet's atoms from its place and lies within 3.3 Å of the defect's axis, or else only where no other was found. A landing is the lowest such one that an atom dropped from that side relaxed into, which can lie within the sheet, or at which the proposed paths stopped at over 2.1 Å from the middle on that side, if the way from there has the same top. A barrier is the path's top over that landing, so it leaves out the energy to get away again afterwards. The binding energy is the free atom's and the empty sheet's, less that of the deepest minimum that counts, which needn't lie on the path. A height is over the sheet's middle plane, as that lies about the atom. The solid metal is fcc Ir.", "empty_sheet": {"cell": "Mo27S53", "unstrained_lattice_constant_A": 3.172, "faces_are_alike": false, "widest_straight_channel_radius_to_the_nuclei_A": 1.86, "cell_moment_muB": {"r²SCAN+rVV10": 0.0, "HSE06+rVV10": 0.0, "rev-vdW-DF2": 0.0, "RPBE": 0.0}, "highest_filled_and_lowest_empty_level_from_the_upper_vacuum_eV": {"r²SCAN+rVV10": [-5.86, -5.12], "HSE06+rVV10": [-6.14, -5.0]}, "about": "This is the lowest form that was found from starts near the plain cut. One whose atoms have hopped to other sites could be lower.", "largest_move_as_the_opening_relaxed_A": 0.09}, "free_atom_moment_muB": {"r²SCAN+rVV10": 3.0, "HSE06+rVV10": 3.0, "rev-vdW-DF2": 3.0, "RPBE": 3.0}, "outcome": "In r²SCAN+rVV10 the opening holds the atom 2.5 eV more tightly than the perfect sheet does, so getting away costs more than passing.", "energies": {"barrier_from_above_eV": {"r²SCAN+rVV10": 2.29, "HSE06+rVV10": 1.66, "rev-vdW-DF2": 2.44, "RPBE": 2.62}, "barrier_from_below_eV": {"r²SCAN+rVV10": 2.29, "HSE06+rVV10": 1.66, "rev-vdW-DF2": 2.44, "RPBE": 2.62}, "binding_energy_eV": {"r²SCAN+rVV10": 5.99, "HSE06+rVV10": 5.9, "rev-vdW-DF2": 6.17, "RPBE": 4.94}, "top_over_the_free_atom_eV": {"r²SCAN+rVV10": -3.69, "HSE06+rVV10": -4.23, "rev-vdW-DF2": -3.73, "RPBE": -2.33}, "deepest_minimum_over_the_solid_metal_eV": {"r²SCAN+rVV10": 1.6}, "top_over_the_solid_metal_eV": {"r²SCAN+rVV10": 3.89}, "deepest_minimum_over_an_adatom_on_the_perfect_sheet_eV": {"r²SCAN+rVV10": -2.52, "HSE06+rVV10": -2.62, "rev-vdW-DF2": -2.43, "RPBE": -2.23}, "top_over_an_adatom_on_the_perfect_sheet_eV": {"r²SCAN+rVV10": -0.23, "HSE06+rVV10": -0.96, "rev-vdW-DF2": 0.0, "RPBE": 0.38}}, "agreement": {"barrier_from_above": "The 4 functionals span 0.96 eV (42% of r²SCAN+rVV10's value), and agree on the sign.", "binding_energy": "The 4 functionals span 1.23 eV (21% of r²SCAN+rVV10's value), and agree on the sign.", "top_over_the_free_atom": "The 4 functionals span 1.90 eV (51% of r²SCAN+rVV10's value), and agree on the sign."}, "rates": {"about": "log₁₀ of the passages a second of an atom at the upper landing, by Arrhenius's law with an assumed, and not calculated, attempt frequency of 10¹³ per second. It leaves out getting away on the far side, and the atom's leaving by easier ways.", "at_100_C": {"r²SCAN+rVV10": -17.9, "HSE06+rVV10": -9.4, "rev-vdW-DF2": -20.0, "RPBE": -22.4, "spread_in_decades": 13.0}, "at_400_C": {"r²SCAN+rVV10": -4.1, "HSE06+rVV10": 0.6, "rev-vdW-DF2": -5.3, "RPBE": -6.6, "spread_in_decades": 7.2}}, "landing_from_above": {"height_A": 1.6, "nearest_neighbours_A": {"Mo": [2.5, 2.5, 2.62]}, "guest_hirshfeld_moment_muB": 0.58, "guest_bader_charge_e": -0.39, "largest_move_of_a_sheet_atom_A": 0.07, "cell_moment_muB": {"r²SCAN+rVV10": 1.0, "HSE06+rVV10": 1.0, "rev-vdW-DF2": 1.0, "RPBE": 1.0}, "highest_filled_and_lowest_empty_level_from_the_upper_vacuum_eV": {"r²SCAN+rVV10": [-5.69, -5.35], "HSE06+rVV10": [-6.03, -5.05]}}, "landing_from_below": {"height_A": -1.62, "nearest_neighbours_A": {"Mo": [2.5, 2.5, 2.62]}, "guest_hirshfeld_moment_muB": 0.57, "guest_bader_charge_e": -0.39, "largest_move_of_a_sheet_atom_A": 2.97, "cell_moment_muB": {"r²SCAN+rVV10": 1.0, "HSE06+rVV10": 1.0, "rev-vdW-DF2": 1.0, "RPBE": 1.0}, "highest_filled_and_lowest_empty_level_from_the_upper_vacuum_eV": {"r²SCAN+rVV10": [-5.82, -5.47], "HSE06+rVV10": [-6.16, -5.19]}}, "top_of_the_path": {"height_A": -1.23, "nearest_neighbours_A": {"S": [2.15, 2.27, 2.48], "Mo": [2.52, 2.69, 2.79]}, "guest_hirshfeld_moment_muB": 0.17, "guest_bader_charge_e": -0.07, "sheet_bonds_opened": ["Mo–S from 2.39 to 3.43 Å"], "sheet_bonds_made": ["Mo–S from 4.10 to 2.57 Å"], "largest_move_of_a_sheet_atom_A": 1.39, "cell_moment_muB": {"r²SCAN+rVV10": 1.0, "HSE06+rVV10": 1.0, "rev-vdW-DF2": 1.0, "RPBE": 1.0}, "highest_filled_and_lowest_empty_level_from_the_upper_vacuum_eV": {"r²SCAN+rVV10": [-5.68, -5.41], "HSE06+rVV10": [-6.1, -5.4]}, "energy_of_bending_the_sheet_alone_eV": 3.22}, "path": {"about": "From above to below, in r²SCAN+rVV10, without the finer mesh. Energies count from the landing from above, and the images' include the smearing's entropy.", "steps": [{"minimum_eV": 0.0, "height_A": 1.6, "nearest_neighbours_A": {"Mo": [2.5, 2.5, 2.62]}}, {"hop": "climbed", "top_eV": 2.22, "images_height_A": [1.6, 0.97, 0.74, 0.22, -0.9, -1.23, -0.84, -1.16, -1.63], "images_eV": [0.0, 1.15, 1.23, 1.49, 1.97, 2.22, 1.46, 0.89, 0.02], "images_cell_moment_muB": [1.0, 1.0, 1.0, 1.0, 1.0, 1.0, 1.0, 1.0, 1.0]}, {"minimum_eV": 0.0, "height_A": -1.62, "nearest_neighbours_A": {"Mo": [2.5, 2.5, 2.62]}}], "crosses_this_far_from_the_axis_A": 1.6, "higher_paths_tops_eV": [2.36, 2.82]}, "structures": {"about": "Cartesian positions in Å, from r²SCAN+rVV10, of the guest and of 24 of the sheet's atoms about its way.", "cell": [[14.847, 8.572, 0.0], [-14.847, 8.572, 0.0], [0.0, 0.0, 17.0]], "empty": ["Mo 3.27 -1.89 -0.02", "Mo 1.63 0.94 -0.04", "S 3.23 0.00 1.50", "S 3.29 0.02 -1.54", "Mo -1.63 0.94 -0.04", "S 0.00 0.00 -1.51", "Mo -3.30 3.80 0.00", "S -1.61 2.80 1.50", "S -1.66 2.84 -1.54", "Mo 0.00 3.77 -0.02", "S 1.61 2.80 1.50", "S 1.66 2.84 -1.54", "S 0.00 5.68 1.51", "S 0.00 5.71 -1.52", "Mo 3.30 3.80 0.00", "Mo -3.27 -1.89 -0.02", "S -1.62 -2.80 1.50", "S -1.62 -2.86 -1.54", "Mo 0.00 -1.89 -0.04", "S 1.62 -2.80 1.50", "S 1.62 -2.86 -1.54", "Mo -4.94 0.95 0.00", "S -3.23 0.00 1.50", "S -3.29 0.02 -1.54"], "landing_from_above": ["Ir 0.00 0.11 1.61", "Mo 3.29 -1.91 -0.01", "Mo 1.70 0.95 -0.02", "S 3.29 -0.01 1.51", "S 3.32 -0.01 -1.56", "Mo -1.70 0.95 -0.02", "S 0.00 -0.03 -1.50", "Mo -3.31 3.82 0.00", "S -1.65 2.84 1.51", "S -1.66 2.87 -1.52", "Mo 0.00 3.82 0.01", "S 1.65 2.84 1.51", "S 1.65 2.87 -1.52", "S 0.00 5.72 1.52", "S 0.00 5.73 -1.50", "Mo 3.31 3.82 0.00", "Mo -3.29 -1.91 -0.01", "S -1.64 -2.84 1.51", "S -1.65 -2.88 -1.53", "Mo 0.00 -1.95 -0.02", "S 1.64 -2.84 1.51", "S 1.65 -2.88 -1.53", "Mo -4.96 0.95 -0.01", "S -3.29 -0.01 1.51", "S -3.32 -0.01 -1.56"], "landing_from_below": ["Ir 0.00 0.12 -1.65", "Mo 3.29 -1.91 -0.03", "Mo 1.70 0.95 -0.01", "S 3.32 -0.01 1.52", "S 3.29 -0.01 -1.54", "Mo -1.70 0.95 -0.01", "S 0.00 -0.03 1.46", "Mo -3.31 3.82 -0.04", "S -1.66 2.87 1.48", "S -1.65 2.84 -1.55", "Mo 0.00 3.82 -0.05", "S 1.66 2.87 1.48", "S 1.65 2.84 -1.55", "S 0.00 5.73 1.46", "S 0.00 5.72 -1.56", "Mo 3.31 3.82 -0.04", "Mo -3.29 -1.91 -0.03", "S -1.65 -2.88 1.49", "S -1.64 -2.84 -1.55", "Mo 0.00 -1.95 -0.02", "S 1.65 -2.88 1.49", "S 1.64 -2.84 -1.55", "Mo -4.96 0.95 -0.03", "S -3.32 -0.01 1.52", "S -3.29 -0.01 -1.54"], "top_of_the_path": ["Ir -0.48 1.72 -1.26", "Mo 3.34 -1.95 -0.02", "Mo 1.92 0.87 -0.13", "S 3.34 -0.04 1.54", "S 3.44 -0.08 -1.62", "Mo -2.78 1.71 -0.23", "S 0.00 -0.26 -0.59", "Mo -3.28 4.21 -0.05", "S -1.67 3.16 1.38", "S -1.70 3.54 -1.84", "Mo 0.04 4.11 -0.13", "S 1.60 2.84 1.36", "S 1.68 2.86 -1.65", "S 0.03 5.84 1.53", "S 0.05 5.99 -1.57", "Mo 3.31 3.81 -0.04", "Mo -3.35 -2.04 -0.04", "S -1.71 -2.94 1.55", "S -1.70 -3.01 -1.53", "Mo 0.08 -2.37 0.03", "S 1.76 -2.97 1.58", "S 1.75 -3.04 -1.55", "Mo -5.17 0.70 -0.04", "S -3.32 -0.02 1.38", "S -3.50 -0.18 -1.63"]}, "run_times": ["relaxation with r²SCAN+rVV10 in our DFT code (3 atoms): 6 s on 8 vCPUs (AMD EPYC).", "starting structures, relaxed by the learned potential PET-MAD-S 1.6 (80 atoms): 50 s on 4 vCPUs (AMD EPYC).", "r²SCAN+rVV10 relaxations in our DFT code, with searches for lower electronic states, 29 runs (80 to 81 atoms): 116 to 2,694 s each on 16 vCPUs (AMD EPYC, Intel Xeon).", "a search for resting places and paths, by the learned potential PET-MAD-S 1.6 (81 atoms): 1,742 s on 8 vCPUs (Intel Xeon).", "r²SCAN+rVV10 climbing elastic band in our DFT code, with a search for lower electronic states at its top, 9 runs (81 atoms): 860 to 10,223 s each on 16 vCPUs (AMD EPYC, Intel Xeon).", "single points in our DFT code, with searches for lower electronic states, by r²SCAN+rVV10, rev-vdW-DF2, RPBE, 5 runs (1 to 81 atoms): 139 to 3,615 s each on 16 vCPUs (AMD EPYC, Intel Xeon).", "HSE06+rVV10 single point in our DFT code, started from r²SCAN+rVV10's, with searches for lower electronic states, 3 runs (81 atoms): 81 to 84 s each on one H100.", "single points in our DFT code, with searches for lower electronic states, by r²SCAN+rVV10 (80 atoms): 609 s on 16 vCPUs (Intel Xeon).", "HSE06+rVV10 single point in our DFT code, started from r²SCAN+rVV10's, with searches for lower electronic states, 2 runs (1 to 80 atoms): 32 to 150 s each on one H200.", "r²SCAN+rVV10 relaxation of the solid metal in our DFT code (1 atoms): 9 s on 8 vCPUs (AMD EPYC)."]}